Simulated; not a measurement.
{"formula": "Cu2HgSnSeS3", "space_group": "Cm", "property": "Seebeck coefficient against doping and temperature", "of": {"carriers": "electrons"}, "method": {"name": "Boltzmann equation at a constant relaxation time, on r²SCAN's bands with spin–orbit coupling", "program": "The DFT code and BoltzTraP2 26.3.1", "known_error": "In our tests on six undoped semimetals at 300 K, it had the wrong sign in four, and missed the measured coefficients by 9 to 177 μV/K. In later tests with the DFT code on ScAs and WSi₂, whose bands overlap by over 1 eV, it had the right signs, and missed their small coefficients by up to 7 μV/K. In our tests on 18 doped crystals with gaps under 1 eV in r²SCAN, it missed 76 measured coefficients by 24 μV/K in the median, and nine in ten by under 100."}, "notes": ["BoltzTraP2 interpolated the bands from 561 k-points that symmetry leaves distinct, and misses further points near the edges by about 2 meV.", "The undoped values hang on the gap, and the coefficient above all on the assumption that electrons and holes have the same relaxation time.", "Each mass is that of one parabolic band with as many electrons and the same conductivity or Seebeck coefficient. Those are of the electrons alone, and count the undoped crystal's own among them.", "The values without an axis are for grains of all orientations side by side. In so low a symmetry the axes are the conductivity's principal ones, which are found anew at each doping and temperature.", "While one sign of carrier conducts, the coefficient depends on how the relaxation time changes with energy, and not on its length. The second set of values has scattering in proportion to the density of states, which in doped crystals missed measurements by more, nearly always falling short, and sometimes had the wrong sign.", "Doping only moves the Fermi level in the static crystal's bands, which is crude at 10²¹ per cm³. Phonon drag and polarons are left out, and whether the crystal can be so doped or so heated isn't calculated.", "The remaining notes are on the crystal's structure and ground state.", "r²SCAN puts Cu's and Ag's filled d levels too high, so such a compound's gap is typically 0.6 to 1.1 eV too narrow, and can close."], "caution": "Some of these results are doubtful; see the notes after them.", "structure": {"cell": {"a": 7.993, "b": 7.996, "c": 6.811, "beta": 125.59}, "sites": [["Cu", "4b", 0, 0.2354, 0], ["Hg", "2a", 0.4927, 0, 0.4815], ["Sn", "2a", 0.9855, 0, 0.4834], ["Se", "2a", 0.3779, 0, 0.7762], ["S", "2a", 0.8892, 0, 0.7654], ["S", "4b", 0.351, 0.2607, 0.2053]], "relaxed_in": "r²SCAN", "starting_structure": "a calculated one from the Open Quantum Materials Database"}, "values": {"net_doping_per_cm3": [1e+18, 1e+19, 1e+20, 1e+21], "seebeck_coefficient_microvolt_per_K": {"300 K": [-85, -64, -35, null], "600 K": [-55, -83, -75, null], "900 K": [-51, -71, -110, null]}, "seebeck_coefficient_with_scattering_by_density_of_states_microvolt_per_K": {"300 K": [-59, -11, 17, null], "600 K": [-46, -30, 16, null], "900 K": [-37, -31, 9, null]}, "seebeck_coefficient_by_axis_microvolt_per_K": {"best conducting": {"300 K": [-88, -61, -34, null], "600 K": [-65, -86, -71, null], "900 K": [-65, -80, -105, null]}, "second": {"300 K": [-89, -65, -38, null], "600 K": [-57, -84, -80, null], "900 K": [-38, -62, -116, null]}, "third": {"300 K": [-77, -66, -34, null], "600 K": [-42, -80, -74, null], "900 K": [-49, -69, -110, null]}}, "conductivity_over_relaxation_time_1e18_per_ohm_m_s": {"300 K": [0.63, 2.0, 9.9, null], "600 K": [1.9, 2.4, 9.8, null], "900 K": [3.7, 4.0, 9.5, null]}, "conductivity_over_relaxation_time_by_axis_1e18_per_ohm_m_s": {"best conducting": {"300 K": [0.77, 2.3, 11, null], "600 K": [2.1, 2.8, 11, null], "900 K": [4.1, 4.4, 10, null]}, "second": {"300 K": [0.57, 1.8, 9.4, null], "600 K": [1.7, 2.2, 9.3, null], "900 K": [3.5, 3.8, 9.1, null]}, "third": {"300 K": [0.54, 1.7, 9.3, null], "600 K": [1.7, 2.2, 9.1, null], "900 K": [3.5, 3.7, 8.9, null]}}, "undoped_seebeck_coefficient_microvolt_per_K": {"300 K": -71, "600 K": -50, "900 K": -49}, "undoped_seebeck_coefficient_with_scattering_by_density_of_states_microvolt_per_K": {"300 K": -70, "600 K": -48, "900 K": -38}, "undoped_seebeck_coefficient_by_axis_microvolt_per_K": {"best conducting": {"300 K": -78, "600 K": -61, "900 K": -63}, "second": {"300 K": -77, "600 K": -52, "900 K": -35}, "third": {"300 K": -56, "600 K": -35, "900 K": -47}}, "undoped_conductivity_over_relaxation_time_1e18_per_ohm_m_s": {"300 K": 0.55, "600 K": 1.8, "900 K": 3.7}, "undoped_conductivity_over_relaxation_time_by_axis_1e18_per_ohm_m_s": {"best conducting": {"300 K": 0.67, "600 K": 2.1, "900 K": 4.1}, "second": {"300 K": 0.49, "600 K": 1.7, "900 K": 3.5}, "third": {"300 K": 0.48, "600 K": 1.7, "900 K": 3.4}}, "undoped_carriers_of_each_sign_per_cm3": {"300 K": 1.7e+18, "600 K": 8.7e+18, "900 K": 2.3e+19}, "fermi_level_above_the_conduction_band_bottom_eV": {"300 K": [0.07, 0.17, 0.45, null], "600 K": [0.13, 0.17, 0.43, null], "900 K": [0.19, 0.21, 0.4, null]}, "conductivity_mass_in_electron_masses": {"300 K": [0.1, 0.14, 0.28, null], "600 K": [0.16, 0.17, 0.29, null], "900 K": [0.21, 0.22, 0.3, null]}, "seebeck_mass_in_electron_masses": {"300 K": [0.078, 0.1, 0.26, null], "600 K": [0.11, 0.12, 0.28, null], "900 K": [0.17, 0.17, 0.31, null]}, "highest_power_factor_over_relaxation_time_1e10_W_per_m_K2_s": {"300 K": 1.9, "600 K": 7.8, "900 K": 17}, "doping_at_that_power_factor_per_cm3": {"300 K": 1e+20, "600 K": 2e+20, "900 K": 2e+20}, "seebeck_coefficient_at_that_power_factor_microvolt_per_K": {"300 K": -39, "600 K": -75, "900 K": -104}, "gap_of_these_bands_eV": 0.03}, "ground_state": {"method": "r²SCAN", "program": "dft", "energy_above_hull_meV_per_atom": 26, "magnetic_order": "none"}, "notes_on_the_results": {"notes": ["The undoped crystal's own electrons and holes change the coefficient by 10 μV/K or more up to 10¹⁸ per cm³ at 300 K, up to 10¹⁹ at 600 K and up to 10¹⁹ at 900 K, and the second set's often at heavier doping and lower temperature too. Those values hang on the gap, and on giving electrons and holes the same relaxation time. r²SCAN usually makes a gap too narrow. HSE06 gives these bands a gap of 0.62 eV.", "The bands have a gap of 0.03 eV, against a gap or overlap of under 0.05 eV without spin–orbit coupling. A narrow gap or an overlap can change much with the method, and these results with it.", "Within 0.3 eV of their bottom, the conduction bands have minima at Γ (one valley).", "If the real crystal has a gap, even HSE06 may leave it too narrow or closed, since the structure was relaxed without one, which can move the bonds that set it.", "A null Seebeck coefficient at one doping is where the Fermi level would lie over 0.5 eV beyond the gap, which wasn't calculated.", "The highest power factor is sought among the dopings of 10¹⁷ to 10²¹ per cm³ that give the coefficient the carriers' own sign, and leave the Fermi level within 0.5 eV of the gap. At 300, 600 and 900 K it is still rising at one of those limits. At 300 and 600 K its coefficient is under 100 μV/K in size, so the carriers' own conduction of heat would leave a poor thermoelectric."]}, "run_times": {"this_property": ["r²SCAN+SOC single point with band energies, 4 runs (8 atoms, 288 k-points): from 37 s (bands at 40 k-points) to 91 s (bands at 260 k-points) on 16 vCPUs (AMD EPYC), summing to 4.4 min.", "BoltzTraP2, band interpolation and Boltzmann transport (8 atoms, 10 bands, 561 irreducible k-points): 29 s on 4 vCPUs (AMD EPYC).", "BoltzTraP2, band interpolation and search for valleys (8 atoms, 10 bands, 561 irreducible k-points): 27 s on 4 vCPUs (AMD EPYC).", "Together these used 75 vCPU-minutes."]}}